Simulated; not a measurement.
{"film": "amorphous GeSe₂", "guest": "Na", "charge": "+1", "method": "Plane-wave PAW DFT in our DFT code, at Γ, in fixed periodic cells with one added atom of the guest. Many starts were proposed by a learned potential, and r²SCAN found every structure here, with a cutoff of 330 eV, coarse grids and a held total spin. Energies are single points at those structures, with a free spin and the program's search for lower electronic states, in r²SCAN, r²SCAN+rVV10 and PBEsol at 570 eV, and in HSE06 and DD-PBE0 at 510 eV. (The cutoffs are smooth, and the program's warnings quote their upper ends, 10% higher.) Another method may prefer another site, spin or path than r²SCAN's. DD-PBE0 is PBE0 with 1/ε∞ of exact exchange, here 0.18. A full shell with a wide gap was tested for a magnetic state only in r²SCAN. There is no spin–orbit coupling, and no thermal or zero-point term. A cell's highest filled and lowest empty Kohn–Sham levels are given where they lie at the guest, shifted for its images, which can put them outside the gap.", "cells": "The film is modelled by 6 periodic cells, with no surface, which were chosen from 10 for a low energy and a wide gap. First a learned NEP potential quenched them from the melt at a median rate of about 0.5 K/ps under 0.3 GPa, and the learned PET-MAD-S 1.6 annealed those. r²SCAN, in an earlier build of our DFT code, then aged each by keeping whichever of over 100 local disturbances lowered it, and r²SCAN+rVV10 relaxed it to zero stress. This record uses 3 of them. ", "check_against_measurements": "This film and charge haven't been checked. In the method's main check, which it missed, singly charged ions' barriers in SiO₂ and As₂Se₃ were about a quarter too low. Six looser comparisons were from 56% too low to 31% too high, and four disputed or doubtful measurements were missed by factors of 2 to 9.", "known_errors": "Cells' barriers scatter by a median 21% of their mean. A missed chain leaves a barrier too high, and a missed site too low. Searched twice as hard from another seed, 11 barriers under 2.8 eV moved by a mean of 7% (37% at worst). Higher ones are usually too high: 11 moved by a mean of 12% (39% at worst), mostly downwards. The RPA, at r²SCAN's structures, differed from 113 full shells' barriers by a mean of 4%, and VASP's r²SCAN from 14 barriers by 1%. In cells four times as large, 9 barriers at charge +1 moved by a mean of 1.4%, and 3 other saddles weren't found again. Real films have rarer and deeper traps, and other defects, than a few small cells do.", "film_alone": {"atoms_in_a_cell": {"Ge": 34, "Se": 68}, "density_g_per_cm3": 4.15, "r²SCAN_permittivity_at_Γ_as_a_median_of_three_cells": {"static": 7.86, "optical": 5.7}, "flaws_summed_over_these_cells": {"Ge with 2 bonds": 5, "Ge with 3 bonds": 3, "Se with 3 bonds": 4, "Se with 1 bonds": 1}}, "definitions": "A cell's barrier is the highest top on the lowest chain of hops found that takes the guest from its lowest site to a site at least 10 Å away, and counts from the lowest site. The search, in r²SCAN, pulled the guest from the low sites in many directions, ran elastic bands between some of them, converged the saddles that mattered, and relaxed to both sides of each. The other methods were run only at the first site and r²SCAN's one or two highest tops, so they can miss their own highest. It's that atom's own barrier, with no field and no other defect. The charge is the whole cell's, and the barrier has no correction for its images. The film's strain energy is that of its atoms as they stand, with the guest taken away, over the untouched film. Its lasting change compares the last site with the first, each emptied and relaxed. Two of the film's atoms count as bonded up to 0.33 Å over their covalent radii's sum, unless both are Si, Ge, B or P and they share two or more N, O or C neighbours. A bond is listed as broken or made only if their distance also changes by over 0.5 Å, and a metal's contacts with metals, Si or Ge aren't listed.", "this_charge's_mean_energy_over_the_stablest_at_mid-gap_eV": {"r²SCAN": 0.0, "HSE06": 0.0}, "mean_barrier_eV": {"r²SCAN": 0.57, "r²SCAN+rVV10": 0.57, "PBEsol": 0.47, "HSE06": 0.58, "DD-PBE0": 0.57}, "methods_spread_percent_of_r²SCAN's": 19, "methods_agree_on_the_cells'_order": true, "rates": {"about": "log₁₀ of the rate a second of such a move, from each method's mean barrier, with an assumed prefactor of 10¹³ a second, no field, and the film and the charge unchanged. An error of 0.2 eV is 1.5 powers of ten at 400 °C.", "100 °C": {"r²SCAN": 5.3, "r²SCAN+rVV10": 5.3, "PBEsol": 6.7, "HSE06": 5.2, "DD-PBE0": 5.3, "r²SCAN's_slowest_and_fastest_cells": [4.8, 6.0]}, "400 °C": {"r²SCAN": 8.7, "r²SCAN+rVV10": 8.7, "PBEsol": 9.5, "HSE06": 8.7, "DD-PBE0": 8.7, "r²SCAN's_slowest_and_fastest_cells": [8.4, 9.1]}}, "by_cell": {"cell 1": {"search": "126 pulls and 13 bands met 42 sites and 9 converged saddles, in 5,116 force calls, of which the last 3,674 gained little or nothing.", "barrier_eV": {"r²SCAN": 0.52, "r²SCAN+rVV10": 0.51, "PBEsol": 0.4, "HSE06": 0.52, "DD-PBE0": 0.51}, "r²SCAN": {"lowest_site": {"film's_bonds_changed": "none", "neighbours_Å": "Se 2.90, Se 2.91, Se 2.96, Se 3.00, Se 3.05, Se 3.09", "guest's_Bader_charge_e": 0.86, "cell's_moment_μB": 0, "film's_strain_energy_eV": 0.06, "atoms_within_3.6_Å_of_the_guest_xyz": "Se 1.33 1.63 1.99; Se 2.59 -0.46 -1.24; Se 0.59 -2.86 0.48; Se -2.23 1.71 -1.05; Se -0.45 -1.70 -2.49; Se -2.26 -0.10 2.11"}, "highest_top": {"distance_from_the_lowest_site_Å": 3.3, "film's_bonds_changed_since_then": "none", "neighbours_Å": "Se 2.79, Se 2.82, Se 2.85, Se 3.44", "guest's_Bader_charge_e": 0.87, "cell's_moment_μB": 0, "film's_strain_energy_eV": 0.17, "atoms_within_3.6_Å_of_the_guest_xyz": "Se -0.24 -2.76 0.31; Se -0.84 1.82 -1.98; Se 0.90 1.80 2.03; Se 2.35 0.21 -2.51; Se 3.30 -1.09 0.44"}, "hops": [{"top_eV": 0.52, "neighbours_at_the_top_Å": "Se 2.79, Se 2.82, Se 2.85, Se 3.44", "next_site_eV": 0.27, "neighbours_there_Å": "Se 2.89, Se 2.90, Se 3.04, Se 3.17, Se 3.45", "guest_moves_Å": 4.8, "film's_largest_move_Å": 0.3, "lesser_sites_passed": 1}, {"top_eV": 0.39, "neighbours_at_the_top_Å": "Se 2.83, Se 2.89, Se 2.95, Se 3.11", "next_site_eV": 0.2, "neighbours_there_Å": "Se 2.93, Se 3.02, Se 3.03, Se 3.04", "guest_moves_Å": 4.1, "film's_largest_move_Å": 0.4, "lesser_sites_passed": 1}, {"top_eV": 0.27, "top_is": "a site with next to no barrier beside it", "neighbours_at_the_top_Å": "Se 2.98, Se 2.99, Se 3.07, Se 3.17", "next_site_eV": 0.27, "neighbours_there_Å": "Se 2.98, Se 2.99, Se 3.07, Se 3.17", "guest_moves_Å": 2.1, "film's_largest_move_Å": 0.5}], "film's_bonds_changed_at_the_end": "none", "lasting_change_in_the_film_eV": 0.0}}, "cell 2": {"search": "89 pulls and 5 bands met 28 sites and 12 converged saddles, in 4,318 force calls, of which the last 3,791 gained little or nothing.", "barrier_eV": {"r²SCAN": 0.57, "r²SCAN+rVV10": 0.57, "PBEsol": 0.46, "HSE06": 0.6, "DD-PBE0": 0.57}, "r²SCAN": {"lowest_site": {"film's_bonds_changed": "none", "neighbours_Å": "Se 3.06, Se 3.14, Se 3.20, Se 3.21, Se 3.36", "guest's_Bader_charge_e": 0.9, "cell's_moment_μB": 0, "film's_strain_energy_eV": 0.1, "atoms_within_3.6_Å_of_the_guest_xyz": "Se 2.60 1.08 1.19; Se -0.34 3.10 0.36; Se 1.95 -2.39 -0.87; Se 0.01 -0.20 -3.21; Se 0.41 -1.47 2.99"}, "highest_top": {"distance_from_the_lowest_site_Å": 8.7, "film's_bonds_changed_since_then": "none", "neighbours_Å": "Se 2.86, Se 2.91, Se 2.98, Se 3.10, Se 3.22, Ge 3.24, Ge 3.45", "guest's_Bader_charge_e": 0.86, "cell's_moment_μB": 0, "film's_strain_energy_eV": 0.41, "atoms_within_3.6_Å_of_the_guest_xyz": "Se 2.49 0.51 1.30; Se -0.41 1.27 -2.59; Se -0.02 -2.97 -0.24; Se -0.84 -0.61 2.92; Se -2.83 -1.17 -0.98; Ge -2.57 1.14 -1.60; Ge -0.08 -2.70 2.14; Ge 1.11 0.71 3.24"}, "hops": [{"top_eV": 0.42, "neighbours_at_the_top_Å": "Se 2.95, Se 3.02, Se 3.44", "next_site_eV": 0.36, "neighbours_there_Å": "Se 3.04, Se 3.06, Se 3.06, Se 3.09, Se 3.14", "guest_moves_Å": 5.1, "film's_largest_move_Å": 0.4, "lesser_sites_passed": 2}, {"top_eV": 0.46, "neighbours_at_the_top_Å": "Se 2.86, Se 2.91, Se 2.92, Se 2.98", "next_site_eV": 0.3, "neighbours_there_Å": "Se 3.00, Se 3.01, Se 3.02, Se 3.10, Se 3.17, Ge 3.46", "guest_moves_Å": 2.7, "film's_largest_move_Å": 0.5}, {"top_eV": 0.57, "neighbours_at_the_top_Å": "Se 2.86, Se 2.91, Se 2.98, Se 3.10, Se 3.22, Ge 3.24, Ge 3.45", "next_site_eV": 0.21, "neighbours_there_Å": "Se 2.84, Se 2.87, Se 2.96, Se 3.18, Se 3.25, Se 3.32, Se 3.39", "guest_moves_Å": 6.6, "film's_largest_move_Å": 1.4, "lesser_sites_passed": 1}], "film's_bonds_changed_at_the_end": "none", "lasting_change_in_the_film_eV": 0.0}}, "cell 3": {"search": "266 pulls and 19 bands met 66 sites and 32 converged saddles, in 11,949 force calls, of which the last 3,610 gained little or nothing.", "barrier_eV": {"r²SCAN": 0.61, "r²SCAN+rVV10": 0.63, "PBEsol": 0.57, "HSE06": 0.63, "DD-PBE0": 0.62}, "r²SCAN": {"lowest_site": {"film's_bonds_changed": {"broken": {"Ge–Se": 1}, "made": {"Ge–Se": 1}}, "neighbours_Å": "Se 2.86, Se 3.14, Se 3.16, Se 3.21, Se 3.31", "guest's_Bader_charge_e": 0.88, "cell's_moment_μB": 0, "highest_filled_level": {"share_on_the_guest": 0.01}, "film's_strain_energy_eV": 0.23, "atoms_within_3.6_Å_of_the_guest_xyz": "Se -1.34 -0.66 -2.44; Se -0.43 3.10 -0.25; Se 1.50 1.21 2.51; Se -3.08 0.59 0.67; Se 2.15 1.00 -2.31; Ge 0.66 -0.54 -3.47"}, "highest_top": {"distance_from_the_lowest_site_Å": 9.6, "film's_bonds_changed_since_then": {"broken": {"Ge–Se": 2}, "made": {"Ge–Se": 2}}, "neighbours_Å": "Se 2.86, Se 2.94, Se 3.00", "guest's_Bader_charge_e": 0.88, "cell's_moment_μB": 0, "film's_strain_energy_eV": 0.32, "atoms_within_3.6_Å_of_the_guest_xyz": "Se 1.63 -2.33 0.23; Se -0.63 2.29 -1.73; Se -1.35 0.99 2.50"}, "hops": [{"top_eV": 0.35, "neighbours_at_the_top_Å": "Se 2.95, Se 3.15, Se 3.19, Se 3.22, Se 3.33", "next_site_eV": 0.22, "neighbours_there_Å": "Se 3.00, Se 3.11, Se 3.14, Se 3.20, Se 3.35", "guest_moves_Å": 0.2, "film's_largest_move_Å": 1.3}, {"top_eV": 0.48, "top_is": "a site with next to no barrier beside it", "neighbours_at_the_top_Å": "Se 2.95, Se 3.11, Se 3.26, Se 3.34, Ge 3.39", "next_site_eV": 0.37, "neighbours_there_Å": "Se 3.07, Se 3.10, Se 3.16", "guest_moves_Å": 5.8, "film's_largest_move_Å": 0.2, "lesser_sites_passed": 1}, {"top_eV": 0.58, "neighbours_at_the_top_Å": "Se 2.99, Se 3.17, Se 3.17, Se 3.41", "next_site_eV": 0.11, "neighbours_there_Å": "Se 2.89, Se 3.13, Se 3.21, Se 3.31", "guest_moves_Å": 0.3, "film's_largest_move_Å": 1.5}, {"top_eV": 0.61, "neighbours_at_the_top_Å": "Se 2.86, Se 2.94, Se 3.00", "next_site_eV": 0.36, "neighbours_there_Å": "Se 2.98, Se 3.16, Se 3.17, Se 3.20, Se 3.33", "guest_moves_Å": 5.8, "film's_largest_move_Å": 0.2, "lesser_sites_passed": 1}], "film's_bonds_changed_at_the_end": {"broken": {"Ge–Se": 2}, "made": {"Ge–Se": 2}}, "lasting_change_in_the_film_eV": -0.08}}}, "doubts": ["Some of these results are doubtful; see the notes after them."], "notes_on_the_results": {"doubts": ["At the lowest site in cell 1, the guest binds to or undoes a flaw of the cell's own (Ge with 2 bonds, Se with 3 bonds), which may hold some of the charge, and may be rarer in a real film.", "At the lowest site in cell 3, the guest binds to or undoes a flaw of the cell's own (Se with 1 bonds), which may hold some of the charge, and may be rarer in a real film."]}, "run_times": ["further relaxations at one charge, in r²SCAN at the searches' cutoff, in our DFT code, 3 runs (103 atoms): 67 to 89 s each on one H100.", "a stretch of the search for hops, in r²SCAN at the searches' cutoff, in our DFT code, 3 runs (103 atoms): 520 to 1,497 s each on one H100.", "single points in r²SCAN, with the search for lower states, in our DFT code, 9 runs (102 to 103 atoms): 354 to 1,274 s each on 8 vCPUs (AMD EPYC 9755).", "single points in r²SCAN, then r²SCAN+rVV10, then PBEsol, with the search for lower states, in our DFT code, 9 runs (103 atoms): 463 to 732 s each on 8 vCPUs (AMD EPYC 9755, AMD EPYC 9845).", "single points in HSE06, then DD-PBE0, with the search for lower states, in our DFT code, 9 runs (103 atoms): 51 to 57 s each on one H100.", "relaxations of the film with the guest taken out, in r²SCAN at the searches' cutoff, in our DFT code, 3 runs (102 atoms): 502 to 593 s each on 4 vCPUs (AMD EPYC 9755)."]}